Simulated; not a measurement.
{"formula": "Cs5Nb2S4Cl9", "space_group": "Immm", "property": "Seebeck coefficient against doping and temperature", "of": {"carriers": "holes"}, "method": {"name": "Boltzmann equation at a constant relaxation time, on HSE06's bands with spin–orbit coupling, as our own script fitted them to its levels and r²SCAN's", "program": "The DFT code and BoltzTraP2 26.3.1", "known_error": "In our only tests with gaps over 1 eV in r²SCAN, on three oxides and TiCoSb, whose gaps reach 2.2 eV, it fell short of all 14 measured coefficients, typically by a third. Our checks add no k-points between the lines that a note describes, so a value can occasionally be off by several times what they show, above all where many bands cross near an edge, as in a supercell."}, "notes": ["Each mass is that of one parabolic band with as many holes and the same conductivity or Seebeck coefficient.", "While one sign of carrier conducts, the coefficient depends on how the relaxation time changes with energy, and not on its length. The second set of values has scattering in proportion to the density of states, which in doped crystals missed measurements by more, nearly always falling short, and sometimes had the wrong sign.", "The highest power factor is sought among the dopings of 10¹⁷ to 10²¹ per cm³ that give the coefficient the carriers' own sign, and leave the Fermi level within 0.5 eV of the gap.", "Doping only moves the Fermi level in the static crystal's bands, which is crude at 10²¹ per cm³. Phonon drag and polarons are left out, and whether the crystal can be so doped or so heated isn't calculated.", "The remaining notes are on the crystal's structure and ground state.", "The gap in r²SCAN+rVV10 is typically 20 to 30% too narrow, by our tests."], "caution": "Some of these results are doubtful; see the notes after them.", "values": {"net_doping_per_cm3": [1e+18, 1e+19, 1e+20, 1e+21], "seebeck_coefficient_microvolt_per_K": {"300 K": [664, 465, 264, 45], "600 K": [689, 490, 290, 69], "900 K": [698, 500, 299, 76]}, "seebeck_coefficient_with_scattering_by_density_of_states_microvolt_per_K": {"300 K": [700, 501, 300, 67], "600 K": [716, 517, 316, 86], "900 K": [717, 518, 317, 87]}, "seebeck_coefficient_by_axis_microvolt_per_K": {"a": {"300 K": [664, 465, 264, 45], "600 K": [689, 490, 289, 69], "900 K": [698, 499, 299, 76]}, "b": {"300 K": [null, null, null, null], "600 K": [null, null, null, null], "900 K": [null, null, null, null]}, "c": {"300 K": [null, null, null, null], "600 K": [null, null, null, null], "900 K": [null, null, null, null]}}, "conductivity_over_relaxation_time_1e18_per_ohm_m_s": {"300 K": [0.01, 0.1, 1.0, 9.4], "600 K": [0.0096, 0.096, 0.96, 8.5], "900 K": [0.0088, 0.088, 0.87, 7.4]}, "conductivity_over_relaxation_time_by_axis_1e18_per_ohm_m_s": {"a": {"300 K": [0.031, 0.31, 3.1, 28], "600 K": [0.029, 0.29, 2.9, 25], "900 K": [0.026, 0.26, 2.6, 22]}, "b": {"300 K": [null, null, null, null], "600 K": [null, null, null, null], "900 K": [null, null, null, null]}, "c": {"300 K": [null, null, null, null], "600 K": [null, null, null, null], "900 K": [null, null, null, null]}}, "fermi_level_below_the_valence_band_top_eV": {"300 K": [-0.16, -0.1, -0.04, 0.08], "600 K": [-0.34, -0.22, -0.1, 0.09], "900 K": [-0.53, -0.35, -0.17, 0.08]}, "conductivity_mass_in_electron_masses": {"300 K": [2.7, 2.7, 2.7, 3.0], "600 K": [2.9, 2.9, 2.9, 3.3], "900 K": [3.2, 3.2, 3.2, 3.8]}, "seebeck_mass_in_electron_masses": {"300 K": [3.7, 3.7, 3.5, 1.5], "600 K": [2.3, 2.3, 2.2, 1.2], "900 K": [1.6, 1.6, 1.6, 0.88]}, "highest_power_factor_over_relaxation_time_1e10_W_per_m_K2_s": {"300 K": 8.3, "600 K": 10, "900 K": 10}, "doping_at_that_power_factor_per_cm3": {"300 K": 2e+20, "600 K": 3e+20, "900 K": 3e+20}, "seebeck_coefficient_at_that_power_factor_microvolt_per_K": {"300 K": 187, "600 K": 192, "900 K": 194}, "gap_of_these_bands_eV": 2.68}, "structure": {"cell": {"a": 7.167, "b": 10.336, "c": 16.25}, "sites": [["Cs", "2a", 0, 0, 0], ["Cs", "8l", 0, 0.2798, 0.3369], ["Nb", "4j", 0.5, 0, 0.4106], ["S", "8n", 0.2475, 0.4029, 0], ["Cl", "2b", 0, 0.5, 0.5], ["Cl", "8l", 0, 0.254, 0.1295], ["Cl", "8m", 0.2596, 0, 0.2962]], "relaxed_in": "r²SCAN+rVV10", "starting_structure": "a calculated one from the Materials Project"}, "ground_state": {"method": "r²SCAN+rVV10", "program": "dft", "energy_above_hull_meV_per_atom": 0, "magnetic_order": "none"}, "notes_on_the_results": {"notes": ["The bands are r²SCAN's, corrected by a fit to HSE06's own levels at 39 k-points. Near the edges the fit misses a point that is left out of it by about 8 meV, on average.", "The bands have a gap of 2.68 eV, against a gap of 1.88 eV in r²SCAN with spin–orbit coupling.", "Within 0.3 eV of their top, the valence bands have maxima at the zone-boundary point k = (0.5, 0.5, 0) (one valley). Here k is in the reciprocal axes of the conventional cell. Valleys with a barrier of under 15 meV between them count as one. Where two bands cross, the interpolation can make the crossing look like a valley.", "The sums count the calculated bands' states within 1.2 eV of the band edges, with BoltzTraP2's limit on the Fermi function's argument (fd._FD_XMAX) set to 60. For the second set, our script finds the mean squared velocity at each energy in bins of 0.005 meV, on up to eight randomly shifted k-meshes.", "BoltzTraP2 interpolated the bands from 382 k-points that symmetry leaves distinct, and misses further points near the edges by about 1 meV. The crystal's lattice planes lie up to 8.7 Å apart, so each k-point near a band edge was put on a line of 16 across the zone, at right angles to those planes. As a check, the sums were repeated with lines of half as many, with other random shifts. That changes the given tables of Seebeck coefficients and conductivities by 1% or less, with a coefficient's size taken as at least 86 μV/K and at most 500. The values along an axis are null wherever it conducts under 2% as well as the best, since the fit's errors of a few meV can exceed the bands' own dispersion along it.", "The values without an axis are for grains of all orientations side by side. It can conduct under 5% as well along b and along c as it does at best, so the coefficient there is of little use."]}, "run_times": {"this_property": ["r²SCAN single point, 2 runs (20 atoms): 14 s (24 k-points) and 35 s (72 k-points) on 4 vCPUs (AMD EPYC).", "r²SCAN single point with band energies, 2 runs (20 atoms, 24 k-points): 12 s (bands at 24 k-points) and 25 s (bands at 35 k-points) on 16 vCPUs (AMD EPYC).", "r²SCAN+SOC single point with band energies, 4 runs (20 atoms, 24 k-points): from 24 s (bands at 4 k-points) to 2.0 min (bands at 50 k-points) on 16 vCPUs (Intel Xeon), summing to 3.4 min.", "Gaussian-process model of a hybrid's correction to the bands, 4 runs: 1 s each on 4 vCPUs (AMD EPYC), summing to 4 s.", "HSE06+SOC single point with band energies, 4 runs (20 atoms, 9 k-points, light settings): from 94 s (bands at 5 k-points) to 5.1 min (bands at 12 k-points) on 32 vCPUs (Intel Xeon), summing to 13 min.", "r²SCAN+SOC single point with band energies, 4 runs (20 atoms, 24 k-points): from 91 s (bands at 88 k-points) to 2.5 min (bands at 87 k-points) on 16 vCPUs (Intel Xeon), summing to 7.9 min.", "BoltzTraP2, band interpolation and Boltzmann transport, 2 runs (20 atoms, 10 bands): 9 s (174 irreducible k-points) and 10 s (382 irreducible k-points) on 4 vCPUs (AMD EPYC).", "BoltzTraP2, band interpolation and search for valleys (20 atoms, 10 bands, 39 irreducible k-points): 3 s on 4 vCPUs (AMD EPYC).", "Together these used 10 vCPU-hours."]}}